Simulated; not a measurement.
{"material": "PtSi on CdZnTe₂(110)", "family": "semiconductors under one contact", "design": {"semiconductor": "CdZnTe2", "face": "(110)", "contact": "PtSi"}, "name": "PtSi on CdZnTe₂(110)", "semiconductor": "CdZnTe2", "semiconductor_face": "(110)", "contact": "PtSi", "contact_structure": "MnP type", "contact_space_group": "Pnma", "spin": "none, so any magnetic order is left out", "terminating_element": null, "segregated_element": null, "method": "Periodic cells of alternating semiconductor and contact, each with two interfaces and its own orientation of the contact, which takes the strain. The learned potential PET-MAD chose each cell's endings and arrangement. Our DFT code then relaxed all but the semiconductor's middle in r²SCAN (with that build's own PAW datasets, at 570 eV). That build's own runs of the bulk crystals set its energies and levels against tables of the crystals' lattices, energies of formation and HSE06 band edges. Those tables and the comparison with measurements were made beforehand, with older builds of our DFT code. A barrier joins r²SCAN's Fermi level to the bulk's HSE06 band edges through the electrostatic potential in that middle, with spin–orbit coupling in the valence edge. It and the interface energy are means of the cell's two interfaces. The interface energy is against the bulk semiconductor and the strained contact, whose strain energy is the learned potential's, at the chemical potentials given, which are in the middle of any range that is left free, and against the pure element for any added atoms. That with no reservoir has each cell at the potentials that favour it least, of those that the two crystals allow with the difference between the two mixed elements held as given. A relaxation has settled once its forces are under 0.12 eV/Å and the next step promises under 0.03 eV, or once they are under 0.35 eV/Å and two steps have gained under 0.03 eV.", "check_against_measurements": {"summary": "The calculated electron barriers were compared with 84 published values, for cleanly laid metals and a few silicides on 16 semiconductors, and their difference between two semiconductors under one contact was 0.42 eV off (root mean square), or 0.38 eV without two partly finished cases. Diamond, SiC, GaN and ZnO were then set aside, as their barriers had been 0.6 to 1.2 eV off in separate checks of changing the contact, and on the other eleven it was 0.30 eV off, against 0.58 eV for predicting none, with barriers that were 0.16 eV too low on average, and nearly 0.4 eV on ZnS, ZnTe and CdTe. The difference between two contacts on one III–V crystal was worse than predicting none, and so was that between two nitrides or other such compounds on Si or Ge. On Ge, counting a later comparison, six of the seven contacts that were calculated under 0.35 eV measure 0.49 to 0.60. The ordered alloys, InAs, GaSb, AlSb, AlP, BP, BAs, BeTe, CdSe, the polar faces of CdS, compound contacts on any of these but Si and Ge, hole barriers, interface energies and the effect of changing the face are unchecked.", "properties": {"electron barrier": {"bar": "missed, with an error in a change of 0.42 eV, against a bar of 0.40 and 1.50 for predicting no change, once two partly finished cases are counted", "least_change_taken_as_resolved": "0.45 eV"}}, "failed": {"a barrier's change between two contacts on one III–V crystal": "an error in a change of 0.22 eV, against a bar of 0.40 and 0.17 for predicting no change", "a barrier's change between two nitrides or other such compounds on Si or Ge": "an error in a change of 0.36 eV, against a bar of 0.40 and 0.26 for predicting no change"}}, "notes": ["every interface is clean and at 0 K; the search lets the outer 3 to 4 Å of each crystal mix, which for a reactive metal can take up most or all of the contact, as that may be only 11 Å thick", "the search is short and can miss the lowest arrangement, and the barriers have no image lowering or band bending", "the k-mesh is shifted to leave out the zone's centre, so states at a band's very edge aren't sampled; a negative barrier means that the Fermi level lies in the band, and its size is rough", "VASP supplied the band edges' small steps from the k-mesh to the true extrema, and the spin–orbit shift", "the two mixed elements' chemical potentials differ as the energies of formation of CdTe and ZnTe do, or as nearly as the contact allows", "CdZnTe₂ is an ordered crystal, which stands for the alloy with equal parts", "a parent compound's calculated gap is 0.2 to 0.4 eV too narrow, so this crystal's is probably narrower than the real alloy's"], "electron_barrier_eV": 0.63, "hole_barrier_eV": 0.84, "hse06_band_gap_eV": 1.48, "interface_energy_J_per_m2": 0.79, "interface_energy_with_no_reservoir_J_per_m2": 1.06, "values_are": "means over the cells", "cells_without_a_result": 0, "barrier_standard_error_eV": 0.08, "barrier_standard_error_is": "from the 0.14 eV by which such a contact's cells usually scatter", "chemical_potentials_against_the_elements_eV": {"Cd": -0.56, "Zn": -0.56, "Te": -0.56, "Pt": -0.69, "Si": -0.69}, "cells": [{"contact_face": "(111)", "contact_strains_percent": [1.7, -5.7], "area_angstrom2": 85.5, "formula": "Cd21Pt36Si32Te39Zn18", "electron_barrier_eV": 0.71, "hole_barrier_eV": 0.76, "interface_energy_J_per_m2": 0.73, "rough_electron_barriers_at_the_semiconductors_upper_and_lower_faces_from_the_field_in_its_middle_eV": [0.65, 0.78], "k_mesh": [4, 2, 1], "largest_force_eV_per_angstrom": 0.1, "relaxation_settled": true, "thickest_mixed_layer_angstrom": 0.0, "contact_atoms": 68, "contact_atoms_over_3.6_angstrom_from_the_semiconductors": 42, "structure_from_the_learned_potential": {"lattice_angstrom": [[-4.468, 6.376, 0.0], [-8.936, -6.376, 0.0], [0.561, 0.915, 41.281]], "species": ["Pt", "Pt", "Pt", "Pt", "Si", "Si", "Si", "Pt", "Si", "Pt", "Si", "Si", "Pt", "Pt", "Si", "Si", "Pt", "Pt", "Pt", "Pt", "Cd", "Cd", "Cd", "Te", "Te", "Te", "Te", "Te", "Te", "Zn", "Zn", "Zn", "Cd", "Cd", "Cd", "Te", "Te", "Te", "Zn", "Te", "Zn", "Te", "Zn", "Te", "Te", "Cd", "Te", "Cd", "Te", "Cd", "Zn", "Te", "Zn", "Te", "Zn", "Te", "Te", "Cd", "Te", "Cd", "Te", "Cd", "Zn", "Te", "Zn", "Te", "Zn", "Te", "Te", "Cd", "Te", "Cd", "Te", "Cd", "Zn", "Te", "Zn", "Te", "Zn", "Te", "Te", "Cd", "Te", "Cd", "Te", "Cd", "Zn", "Zn", "Zn", "Te", "Te", "Te", "Te", "Te", "Te", "Cd", "Cd", "Cd", "Pt", "Pt", "Pt", "Pt", "Si", "Si", "Pt", "Pt", "Si", "Si", "Pt", "Pt", "Si", "Si", "Si", "Si", "Pt", "Pt", "Pt", "Pt", "Si", "Si", "Pt", "Pt", "Si", "Si", "Si", "Si", "Pt", "Pt", "Si", "Si", "Pt", "Pt", "Pt", "Pt", "Si", "Si", "Pt", "Pt", "Si", "Si", "Si", "Si", "Pt", "Pt", "Si", "Si"], "cartesian_positions_angstrom": [[-10.842, 0.551, -19.23], [-4.134, 0.493, -19.175], [-9.158, -6.061, -18.921], [-6.935, 0.301, -18.863], [-7.611, -2.094, -18.048], [-5.32, 4.231, -18.022], [-10.755, -1.366, -17.673], [-9.64, -3.52, -17.831], [-3.999, -1.422, -17.654], [-7.388, 2.836, -17.795], [-8.938, 0.815, -17.532], [-2.168, 0.737, -17.46], [-5.826, -3.63, -17.474], [-3.509, 2.696, -17.455], [-5.524, 1.414, -17.066], [-7.827, -4.927, -17.051], [-12.736, -0.868, -16.586], [-5.953, -0.884, -16.548], [-8.874, -1.099, -16.294], [-2.159, -1.198, -16.156], [-2.241, 2.985, -14.98], [-6.948, 2.63, -14.907], [-6.442, -3.506, -14.776], [-4.377, -1.355, -14.387], [-4.618, 4.662, -14.177], [-8.824, -2.06, -13.857], [-2.258, 1.534, -12.421], [-11.1, 1.345, -12.37], [-6.792, 1.428, -12.377], [-0.051, 0.06, -12.206], [-4.466, 0.124, -12.172], [-8.933, -0.129, -12.074], [-6.68, -3.259, -10.148], [-2.25, 3.184, -10.115], [-6.719, 3.219, -10.135], [-4.501, -1.45, -10.045], [-4.478, 4.931, -10.015], [-8.91, -1.54, -9.871], [-8.928, 0.033, -7.755], [-2.252, 1.476, -7.845], [-4.48, 0.011, -7.802], [-11.167, 1.469, -7.837], [-13.414, 0.016, -7.792], [-6.705, 1.5, -7.864], [-8.936, -1.464, -5.585], [-2.234, 3.188, -5.585], [-4.468, -1.464, -5.585], [-6.702, -3.188, -5.585], [-4.468, 4.912, -5.585], [-6.702, 3.188, -5.585], [-8.936, -0.0, -3.351], [-2.234, 1.464, -3.351], [-4.468, -0.0, -3.351], [-11.169, 1.464, -3.351], [-13.403, 0.0, -3.351], [-6.702, 1.464, -3.351], [-8.936, -1.464, -1.117], [-2.234, 3.188, -1.117], [-4.468, -1.464, -1.117], [-6.702, -3.188, -1.117], [-4.468, 4.912, -1.117], [-6.702, 3.188, -1.117], [-8.936, -0.0, 1.117], [-2.234, 1.464, 1.117], [-4.468, -0.0, 1.117], [-11.169, 1.464, 1.117], [-13.403, 0.0, 1.117], [-6.702, 1.464, 1.117], [-8.936, -1.464, 3.351], [-2.234, 3.188, 3.351], [-4.468, -1.464, 3.351], [-6.702, -3.188, 3.351], [-4.468, 4.912, 3.351], [-6.702, 3.188, 3.351], [-8.936, -0.0, 5.585], [-2.234, 1.464, 5.585], [-4.468, -0.0, 5.585], [-11.169, 1.464, 5.585], [-13.403, 0.0, 5.585], [-6.702, 1.464, 5.585], [-8.912, -1.519, 7.758], [-2.218, 3.164, 7.83], [-4.497, -1.474, 7.812], [-6.684, -3.27, 7.908], [-4.455, 4.876, 7.739], [-6.722, 3.211, 7.816], [-8.939, -6.396, 9.912], [-4.476, 0.046, 9.991], [-8.937, -0.076, 9.964], [-2.213, 1.446, 10.072], [-6.757, 1.449, 10.046], [-11.156, 1.384, 10.201], [-4.642, 4.62, 11.91], [-8.765, -1.734, 12.016], [-4.614, -1.344, 12.268], [-2.373, 2.926, 12.485], [-6.289, 2.317, 12.679], [-6.703, -3.814, 12.804], [-6.658, -0.509, 13.974], [-13.347, -0.378, 14.118], [-2.893, -0.757, 14.29], [-9.524, -0.688, 14.355], [-10.069, -2.985, 14.94], [-7.879, 3.378, 14.934], [-3.129, 2.094, 15.122], [-9.874, 2.082, 15.211], [-6.741, -2.33, 15.429], [-4.456, 4.062, 15.409], [-5.954, 2.012, 15.376], [-8.228, -4.384, 15.5], [-4.805, -0.094, 15.388], [-11.44, -0.1, 15.476], [-7.996, 0.602, 15.706], [-1.362, 0.584, 15.754], [-6.479, 4.454, 16.706], [-8.738, -1.958, 16.787], [-4.79, -2.079, 17.003], [-11.509, -2.102, 17.049], [-3.038, 1.866, 17.594], [-9.742, 1.865, 17.651], [-5.074, 0.624, 17.835], [-11.772, 0.595, 17.914], [-8.662, -3.866, 18.153], [-6.41, 2.548, 18.115], [-4.556, 4.663, 18.238], [-6.768, -1.695, 18.215], [-7.883, 0.401, 18.183], [-1.211, 0.38, 18.24], [-9.991, -0.894, 18.633], [-3.315, -0.9, 18.608], [-10.655, -3.452, 19.424], [-8.403, 2.945, 19.406], [-4.512, 2.738, 19.749], [-6.734, -3.597, 19.712], [-5.013, 0.328, 20.383], [-11.724, 0.313, 20.399], [-7.079, -0.932, 20.66], [-4.851, 5.402, 20.698], [-1.592, 1.048, 20.895], [-8.291, 1.068, 20.887], [-6.467, 3.161, 21.004], [-8.696, -3.193, 20.982], [-9.919, -1.169, 21.071], [-3.214, -1.182, 21.061], [-11.987, -2.491, 21.407], [-5.298, -2.457, 21.391]]}, "structure_relaxed_in_r2scan": {"lattice_angstrom": [[-4.468, 6.376, 0.0], [-8.936, -6.376, 0.0], [0.624, 0.89, 41.268]], "species": ["Pt", "Pt", "Pt", "Pt", "Si", "Si", "Si", "Pt", "Si", "Pt", "Si", "Si", "Pt", "Pt", "Si", "Si", "Pt", "Pt", "Pt", "Pt", "Cd", "Cd", "Cd", "Te", "Te", "Te", "Te", "Te", "Te", "Zn", "Zn", "Zn", "Cd", "Cd", "Cd", "Te", "Te", "Te", "Zn", "Te", "Zn", "Te", "Zn", "Te", "Te", "Cd", "Te", "Cd", "Te", "Cd", "Zn", "Te", "Zn", "Te", "Zn", "Te", "Te", "Cd", "Te", "Cd", "Te", "Cd", "Zn", "Te", "Zn", "Te", "Zn", "Te", "Te", "Cd", "Te", "Cd", "Te", "Cd", "Zn", "Te", "Zn", "Te", "Zn", "Te", "Te", "Cd", "Te", "Cd", "Te", "Cd", "Zn", "Zn", "Zn", "Te", "Te", "Te", "Te", "Te", "Te", "Cd", "Cd", "Cd", "Pt", "Pt", "Pt", "Pt", "Si", "Si", "Pt", "Pt", "Si", "Si", "Pt", "Pt", "Si", "Si", "Si", "Si", "Pt", "Pt", "Pt", "Pt", "Si", "Si", "Pt", "Pt", "Si", "Si", "Si", "Si", "Pt", "Pt", "Si", "Si", "Pt", "Pt", "Pt", "Pt", "Si", "Si", "Pt", "Pt", "Si", "Si", "Si", "Si", "Pt", "Pt", "Si", "Si"], "cartesian_positions_angstrom": [[-10.86, 0.508, -19.19], [-4.138, 0.464, -19.154], [-9.215, -6.054, -18.934], [-6.965, 0.313, -18.864], [-7.588, -2.079, -18.02], [-5.31, 4.223, -17.999], [-10.748, -1.434, -17.673], [-9.57, -3.54, -17.868], [-4.021, -1.485, -17.666], [-7.336, 2.817, -17.8], [-8.934, 0.811, -17.482], [-2.162, 0.745, -17.408], [-5.798, -3.634, -17.502], [-3.477, 2.693, -17.484], [-5.489, 1.409, -17.046], [-7.806, -4.947, -17.006], [-12.718, -0.894, -16.605], [-5.957, -0.893, -16.553], [-8.912, -1.114, -16.273], [-2.199, -1.205, -16.148], [-2.279, 3.01, -14.982], [-6.909, 2.596, -14.931], [-6.414, -3.535, -14.804], [-4.36, -1.334, -14.415], [-4.626, 4.724, -14.19], [-8.809, -2.078, -13.835], [-2.277, 1.556, -12.409], [-11.083, 1.35, -12.366], [-6.791, 1.44, -12.368], [-0.056, 0.101, -12.223], [-4.474, 0.136, -12.178], [-8.929, -0.139, -12.076], [-6.681, -3.262, -10.152], [-2.259, 3.204, -10.118], [-6.719, 3.236, -10.145], [-4.505, -1.447, -10.052], [-4.483, 4.954, -10.032], [-8.909, -1.541, -9.865], [-8.924, 0.039, -7.756], [-2.253, 1.484, -7.848], [-4.482, 0.014, -7.809], [-11.166, 1.472, -7.833], [-13.417, 0.019, -7.797], [-6.701, 1.512, -7.869], [-8.936, -1.464, -5.585], [-2.234, 3.188, -5.585], [-4.468, -1.464, -5.585], [-6.702, -3.188, -5.585], [-4.468, 4.912, -5.585], [-6.702, 3.188, -5.585], [-8.936, 0.0, -3.351], [-2.234, 1.464, -3.351], [-4.468, 0.0, -3.351], [-11.169, 1.464, -3.351], [-13.403, 0.0, -3.351], [-6.702, 1.464, -3.351], [-8.936, -1.464, -1.117], [-2.234, 3.188, -1.117], [-4.468, -1.464, -1.117], [-6.702, -3.188, -1.117], [-4.468, 4.912, -1.117], [-6.702, 3.188, -1.117], [-8.936, 0.0, 1.117], [-2.234, 1.464, 1.117], [-4.468, 0.0, 1.117], [-11.169, 1.464, 1.117], [-13.403, 0.0, 1.117], [-6.702, 1.464, 1.117], [-8.936, -1.464, 3.351], [-2.234, 3.188, 3.351], [-4.468, -1.464, 3.351], [-6.702, -3.188, 3.351], [-4.468, 4.912, 3.351], [-6.702, 3.188, 3.351], [-8.936, 0.0, 5.585], [-2.234, 1.464, 5.585], [-4.468, 0.0, 5.585], [-11.169, 1.464, 5.585], [-13.403, 0.0, 5.585], [-6.702, 1.464, 5.585], [-8.924, -1.51, 7.759], [-2.228, 3.173, 7.831], [-4.504, -1.468, 7.815], [-6.696, -3.261, 7.904], [-4.462, 4.892, 7.752], [-6.725, 3.223, 7.807], [-8.957, -6.383, 9.938], [-4.502, 0.078, 9.982], [-8.955, -0.066, 9.965], [-2.236, 1.465, 10.066], [-6.78, 1.474, 10.024], [-11.169, 1.401, 10.188], [-4.715, 4.614, 11.908], [-8.811, -1.703, 12.019], [-4.658, -1.298, 12.272], [-2.424, 2.901, 12.509], [-6.263, 2.16, 12.714], [-6.636, -3.756, 12.782], [-6.644, -0.492, 14.004], [-13.396, -0.369, 14.09], [-2.931, -0.779, 14.301], [-9.492, -0.689, 14.388], [-10.064, -2.977, 14.915], [-7.909, 3.373, 14.933], [-3.139, 2.093, 15.142], [-9.892, 2.074, 15.21], [-6.757, -2.342, 15.409], [-4.443, 4.068, 15.376], [-6.006, 2.034, 15.459], [-8.268, -4.411, 15.525], [-4.8, -0.027, 15.41], [-11.453, -0.082, 15.416], [-8.006, 0.624, 15.722], [-1.406, 0.556, 15.788], [-6.438, 4.468, 16.7], [-8.72, -1.983, 16.804], [-4.807, -2.058, 16.987], [-11.514, -2.075, 17.002], [-3.033, 1.88, 17.592], [-9.743, 1.897, 17.658], [-5.065, 0.598, 17.889], [-11.756, 0.572, 17.93], [-8.646, -3.906, 18.135], [-6.394, 2.54, 18.1], [-4.527, 4.678, 18.252], [-6.768, -1.69, 18.232], [-7.906, 0.392, 18.179], [-1.228, 0.352, 18.269], [-9.993, -0.925, 18.611], [-3.315, -0.936, 18.594], [-10.622, -3.463, 19.401], [-8.362, 2.932, 19.413], [-4.489, 2.739, 19.732], [-6.71, -3.61, 19.71], [-4.992, 0.33, 20.405], [-11.7, 0.317, 20.405], [-7.044, -0.956, 20.673], [-4.81, 5.369, 20.73], [-1.562, 1.021, 20.865], [-8.262, 1.041, 20.875], [-6.428, 3.163, 21.01], [-8.662, -3.193, 20.982], [-9.914, -1.191, 21.03], [-3.198, -1.195, 21.03], [-11.956, -2.541, 21.388], [-5.267, -2.502, 21.376]]}}, {"contact_face": "(111)", "contact_strains_percent": [1.1, -5.2], "area_angstrom2": 85.5, "formula": "Cd20Pt36Si32Te39Zn19", "electron_barrier_eV": 0.7, "hole_barrier_eV": 0.78, "interface_energy_J_per_m2": 0.85, "k_mesh": [4, 2, 1], "largest_force_eV_per_angstrom": 0.117, "relaxation_settled": true, "thickest_mixed_layer_angstrom": 0.0, "contact_atoms": 68, "contact_atoms_over_3.6_angstrom_from_the_semiconductors": 41, "structure_from_the_learned_potential": {"lattice_angstrom": [[4.468, 6.376, 0.0], [-8.936, 6.376, 0.0], [0.027, -1.342, 41.29]], "species": ["Pt", "Pt", "Pt", "Pt", "Si", "Si", "Pt", "Pt", "Si", "Si", "Si", "Si", "Pt", "Pt", "Si", "Si", "Pt", "Pt", "Pt", "Pt", "Cd", "Cd", "Cd", "Te", "Te", "Te", "Te", "Zn", "Te", "Te", "Zn", "Zn", "Cd", "Cd", "Te", "Cd", "Te", "Te", "Zn", "Te", "Zn", "Te", "Zn", "Te", "Te", "Cd", "Te", "Cd", "Te", "Cd", "Zn", "Te", "Zn", "Te", "Zn", "Te", "Te", "Cd", "Te", "Cd", "Te", "Cd", "Zn", "Te", "Zn", "Te", "Zn", "Te", "Te", "Cd", "Te", "Cd", "Te", "Cd", "Zn", "Te", "Zn", "Te", "Zn", "Te", "Te", "Cd", "Te", "Cd", "Te", "Cd", "Zn", "Te", "Te", "Zn", "Zn", "Te", "Te", "Te", "Cd", "Te", "Zn", "Cd", "Pt", "Pt", "Pt", "Pt", "Si", "Si", "Si", "Pt", "Si", "Si", "Pt", "Si", "Pt", "Pt", "Si", "Si", "Pt", "Pt", "Pt", "Pt", "Si", "Si", "Si", "Si", "Si", "Si", "Pt", "Pt", "Pt", "Pt", "Si", "Si", "Pt", "Pt", "Pt", "Pt", "Si", "Si", "Si", "Si", "Si", "Si", "Pt", "Pt", "Pt", "Pt", "Si", "Si"], "cartesian_positions_angstrom": [[-4.159, 9.076, -19.227], [-1.892, 2.675, -19.275], [-5.258, 11.7, -19.005], [-3.061, 5.267, -18.984], [-5.542, 5.043, -18.07], [1.157, 5.035, -18.058], [-0.835, 6.507, -17.936], [-7.509, 6.524, -17.882], [0.752, 8.279, -17.687], [-5.911, 8.295, -17.622], [-3.261, 7.294, -17.562], [-1.041, 0.903, -17.521], [-1.869, 9.192, -17.5], [0.391, 2.787, -17.464], [-1.473, 4.321, -17.191], [-3.667, 10.773, -17.073], [-6.013, 10.408, -16.666], [-3.766, 3.936, -16.62], [-5.021, 6.556, -16.299], [1.59, 6.605, -16.258], [-2.084, 2.752, -14.821], [1.543, 2.68, -14.746], [-2.116, 9.182, -14.783], [0.065, 5.136, -14.4], [-4.545, 10.768, -14.364], [-4.622, 4.892, -14.194], [-6.791, 7.726, -12.366], [-4.521, 12.604, -12.321], [2.308, 7.869, -12.331], [-2.181, 7.868, -12.287], [0.041, 6.413, -12.139], [-4.403, 6.473, -12.104], [-6.764, 9.486, -10.125], [-2.199, 3.223, -10.066], [-4.531, 11.224, -10.05], [-2.233, 9.606, -10.061], [0.027, 4.929, -9.975], [-4.455, 4.924, -9.971], [-4.467, 6.404, -7.771], [-2.232, 7.862, -7.832], [-8.953, 6.356, -7.825], [-6.725, 7.83, -7.837], [0.005, 6.408, -7.769], [2.24, 7.858, -7.84], [-4.468, 4.912, -5.585], [-2.234, 9.564, -5.585], [-4.468, 11.288, -5.585], [2.234, 3.188, -5.585], [0.0, 4.912, -5.585], [-2.234, 3.188, -5.585], [-4.468, 6.376, -3.351], [-2.234, 7.841, -3.351], [-8.936, 6.376, -3.351], [-6.702, 7.841, -3.351], [-0.0, 6.376, -3.351], [2.234, 7.841, -3.351], [-4.468, 4.912, -1.117], [-2.234, 9.564, -1.117], [-4.468, 11.288, -1.117], [2.234, 3.188, -1.117], [0.0, 4.912, -1.117], [-2.234, 3.188, -1.117], [-4.468, 6.376, 1.117], [-2.234, 7.841, 1.117], [-8.936, 6.376, 1.117], [-6.702, 7.841, 1.117], [-0.0, 6.376, 1.117], [2.234, 7.841, 1.117], [-4.468, 4.912, 3.351], [-2.234, 9.564, 3.351], [-4.468, 11.288, 3.351], [2.234, 3.188, 3.351], [0.0, 4.912, 3.351], [-2.234, 3.188, 3.351], [-4.468, 6.376, 5.585], [-2.234, 7.841, 5.585], [-8.936, 6.376, 5.585], [-6.702, 7.841, 5.585], [-0.0, 6.376, 5.585], [2.234, 7.841, 5.585], [-4.411, 4.858, 7.743], [-2.211, 9.584, 7.8], [-4.496, 11.241, 7.789], [2.185, 3.2, 7.802], [-0.009, 4.932, 7.813], [-2.175, 3.127, 7.877], [-4.474, 6.421, 9.825], [-6.805, 7.712, 9.963], [-2.162, 7.869, 10.027], [0.093, 6.367, 10.052], [4.341, 6.231, 10.05], [2.257, 7.888, 10.226], [0.031, 4.764, 12.189], [-4.645, 11.019, 12.224], [-2.39, 9.184, 12.527], [-4.054, 5.657, 12.303], [-6.587, 8.083, 12.495], [-2.174, 2.578, 12.883], [2.046, 3.836, 13.797], [-4.69, 3.706, 13.977], [-5.924, 6.363, 14.187], [0.79, 6.419, 14.26], [-8.306, 6.006, 14.494], [-1.539, 6.096, 14.896], [0.312, 3.104, 15.261], [-1.137, 1.236, 15.139], [-6.027, 8.433, 15.231], [-1.991, 9.417, 15.337], [-3.479, 7.604, 15.246], [0.617, 8.406, 15.418], [-2.266, 3.884, 15.581], [-4.591, 10.289, 15.621], [2.474, 5.44, 15.751], [-4.211, 5.349, 15.797], [-6.718, 5.096, 16.547], [0.008, 5.102, 16.652], [-7.782, 7.738, 16.862], [-1.157, 7.676, 17.009], [3.137, 7.412, 17.585], [-3.623, 7.4, 17.656], [-4.038, 10.792, 18.01], [-1.799, 4.413, 18.07], [0.856, 3.331, 18.127], [-1.44, 9.743, 18.12], [-3.246, 2.542, 17.935], [-5.523, 8.931, 18.003], [-4.403, 5.166, 18.289], [2.309, 5.196, 18.306], [-6.294, 6.698, 18.564], [0.426, 6.714, 18.598], [-8.74, 6.424, 19.262], [-2.097, 6.408, 19.369], [-0.908, 2.633, 19.617], [-3.171, 9.023, 19.632], [1.03, 8.735, 20.391], [-5.683, 8.736, 20.422], [2.887, 5.718, 20.796], [-3.852, 5.722, 20.862], [-1.21, 4.638, 20.908], [-3.426, 11.039, 20.899], [-5.372, 3.907, 20.713], [1.335, 3.899, 20.747], [-6.478, 6.542, 21.064], [0.24, 6.534, 21.038], [0.562, 1.653, 21.364], [-1.668, 8.038, 21.35]]}, "structure_relaxed_in_r2scan": {"lattice_angstrom": [[4.468, 6.376, 0.0], [-8.936, 6.376, 0.0], [-0.008, -1.407, 41.282]], "species": ["Pt", "Pt", "Pt", "Pt", "Si", "Si", "Pt", "Pt", "Si", "Si", "Si", "Si", "Pt", "Pt", "Si", "Si", "Pt", "Pt", "Pt", "Pt", "Cd", "Cd", "Cd", "Te", "Te", "Te", "Te", "Zn", "Te", "Te", "Zn", "Zn", "Cd", "Cd", "Te", "Cd", "Te", "Te", "Zn", "Te", "Zn", "Te", "Zn", "Te", "Te", "Cd", "Te", "Cd", "Te", "Cd", "Zn", "Te", "Zn", "Te", "Zn", "Te", "Te", "Cd", "Te", "Cd", "Te", "Cd", "Zn", "Te", "Zn", "Te", "Zn", "Te", "Te", "Cd", "Te", "Cd", "Te", "Cd", "Zn", "Te", "Zn", "Te", "Zn", "Te", "Te", "Cd", "Te", "Cd", "Te", "Cd", "Zn", "Te", "Te", "Zn", "Zn", "Te", "Te", "Te", "Cd", "Te", "Zn", "Cd", "Pt", "Pt", "Pt", "Pt", "Si", "Si", "Si", "Pt", "Si", "Si", "Pt", "Si", "Pt", "Pt", "Si", "Si", "Pt", "Pt", "Pt", "Pt", "Si", "Si", "Si", "Si", "Si", "Si", "Pt", "Pt", "Pt", "Pt", "Si", "Si", "Pt", "Pt", "Pt", "Pt", "Si", "Si", "Si", "Si", "Si", "Si", "Pt", "Pt", "Pt", "Pt", "Si", "Si"], "cartesian_positions_angstrom": [[-4.185, 9.075, -19.17], [-1.889, 2.667, -19.262], [-5.262, 11.738, -19.023], [-3.032, 5.309, -19.017], [-5.512, 5.049, -18.03], [1.171, 5.012, -18.061], [-0.797, 6.495, -17.964], [-7.48, 6.518, -17.904], [0.772, 8.274, -17.672], [-5.895, 8.254, -17.545], [-3.226, 7.303, -17.542], [-1.024, 0.894, -17.474], [-1.832, 9.181, -17.518], [0.412, 2.76, -17.504], [-1.465, 4.299, -17.222], [-3.643, 10.774, -17.088], [-6.005, 10.408, -16.693], [-3.748, 3.948, -16.652], [-4.941, 6.548, -16.246], [1.602, 6.595, -16.244], [-2.242, 2.679, -14.798], [1.497, 2.778, -14.756], [-2.163, 9.069, -14.805], [-0.006, 5.204, -14.402], [-4.522, 10.753, -14.387], [-4.704, 4.803, -14.174], [-6.792, 7.749, -12.403], [-4.521, 12.623, -12.338], [2.311, 7.878, -12.275], [-2.186, 7.84, -12.267], [0.06, 6.406, -12.122], [-4.408, 6.457, -12.152], [-6.763, 9.476, -10.152], [-2.21, 3.256, -10.055], [-4.533, 11.23, -10.063], [-2.244, 9.607, -10.082], [0.038, 4.929, -9.957], [-4.475, 4.938, -9.982], [-4.469, 6.406, -7.777], [-2.235, 7.869, -7.833], [-8.952, 6.358, -7.834], [-6.723, 7.836, -7.841], [0.005, 6.416, -7.768], [2.242, 7.865, -7.835], [-4.468, 4.912, -5.585], [-2.234, 9.564, -5.585], [-4.468, 11.288, -5.585], [2.234, 3.188, -5.585], [0.0, 4.912, -5.585], [-2.234, 3.188, -5.585], [-4.468, 6.376, -3.351], [-2.234, 7.841, -3.351], [-8.936, 6.376, -3.351], [-6.702, 7.841, -3.351], [0.0, 6.376, -3.351], [2.234, 7.841, -3.351], [-4.468, 4.912, -1.117], [-2.234, 9.564, -1.117], [-4.468, 11.288, -1.117], [2.234, 3.188, -1.117], [0.0, 4.912, -1.117], [-2.234, 3.188, -1.117], [-4.468, 6.376, 1.117], [-2.234, 7.841, 1.117], [-8.936, 6.376, 1.117], [-6.702, 7.841, 1.117], [0.0, 6.376, 1.117], [2.234, 7.841, 1.117], [-4.468, 4.912, 3.351], [-2.234, 9.564, 3.351], [-4.468, 11.288, 3.351], [2.234, 3.188, 3.351], [0.0, 4.912, 3.351], [-2.234, 3.188, 3.351], [-4.468, 6.376, 5.585], [-2.234, 7.841, 5.585], [-8.936, 6.376, 5.585], [-6.702, 7.841, 5.585], [0.0, 6.376, 5.585], [2.234, 7.841, 5.585], [-4.427, 4.839, 7.715], [-2.224, 9.56, 7.832], [-4.495, 11.238, 7.783], [2.184, 3.195, 7.817], [-0.0, 4.937, 7.813], [-2.174, 3.131, 7.884], [-4.531, 6.375, 9.81], [-6.819, 7.716, 9.976], [-2.17, 7.813, 10.032], [0.125, 6.374, 10.056], [4.329, 6.237, 10.053], [2.27, 7.912, 10.227], [0.094, 4.775, 12.215], [-4.633, 10.983, 12.208], [-2.355, 9.129, 12.523], [-4.088, 5.619, 12.258], [-6.601, 8.066, 12.525], [-2.154, 2.653, 12.9], [2.099, 3.854, 13.81], [-4.685, 3.706, 13.976], [-5.912, 6.379, 14.244], [0.753, 6.454, 14.273], [-8.291, 6.042, 14.394], [-1.544, 6.173, 14.952], [0.354, 3.108, 15.226], [-1.097, 1.273, 15.124], [-5.984, 8.455, 15.251], [-2.015, 9.463, 15.291], [-3.495, 7.653, 15.324], [0.644, 8.451, 15.409], [-2.263, 3.958, 15.589], [-4.586, 10.376, 15.601], [2.446, 5.498, 15.723], [-4.238, 5.373, 15.771], [-6.73, 5.081, 16.606], [0.019, 5.075, 16.666], [-7.75, 7.778, 16.889], [-1.128, 7.716, 17.006], [3.173, 7.398, 17.563], [-3.594, 7.384, 17.687], [-4.077, 10.8, 17.999], [-1.824, 4.41, 18.052], [0.858, 3.338, 18.156], [-1.442, 9.747, 18.16], [-3.219, 2.509, 17.934], [-5.483, 8.903, 18.016], [-4.39, 5.155, 18.283], [2.326, 5.183, 18.285], [-6.29, 6.682, 18.565], [0.424, 6.69, 18.581], [-8.746, 6.418, 19.277], [-2.102, 6.394, 19.379], [-0.928, 2.628, 19.61], [-3.182, 9.023, 19.654], [1.021, 8.713, 20.39], [-5.687, 8.717, 20.426], [2.866, 5.674, 20.765], [-3.885, 5.706, 20.846], [-1.213, 4.624, 20.898], [-3.441, 11.029, 20.916], [-5.383, 3.871, 20.738], [1.312, 3.864, 20.736], [-6.486, 6.528, 21.036], [0.218, 6.522, 21.013], [0.529, 1.625, 21.347], [-1.712, 8.011, 21.348]]}}, {"contact_face": "(101)", "contact_strains_percent": [1.3, -4.8], "area_angstrom2": 85.5, "formula": "Cd21Pt42Si39Te39Zn20", "electron_barrier_eV": 0.49, "hole_barrier_eV": 0.99, "interface_energy_J_per_m2": 0.78, "k_mesh": [4, 2, 1], "largest_force_eV_per_angstrom": 0.049, "relaxation_settled": true, "thickest_mixed_layer_angstrom": 0.0, "contact_atoms": 81, "contact_atoms_over_3.6_angstrom_from_the_semiconductors": 54, "structure_from_the_learned_potential": {"lattice_angstrom": [[4.468, 6.376, 0.0], [-8.936, 6.376, 0.0], [1.214, -4.404, 43.811]], "species": ["Si", "Si", "Si", "Pt", "Pt", "Pt", "Si", "Pt", "Pt", "Pt", "Si", "Si", "Pt", "Pt", "Pt", "Pt", "Pt", "Pt", "Si", "Si", "Si", "Zn", "Cd", "Cd", "Te", "Te", "Cd", "Te", "Te", "Te", "Zn", "Zn", "Zn", "Te", "Cd", "Te", "Te", "Te", "Cd", "Cd", "Zn", "Te", "Zn", "Te", "Zn", "Te", "Te", "Cd", "Te", "Cd", "Te", "Cd", "Zn", "Te", "Zn", "Te", "Zn", "Te", "Te", "Cd", "Te", "Cd", "Te", "Cd", "Zn", "Te", "Zn", "Te", "Zn", "Te", "Te", "Cd", "Te", "Cd", "Te", "Cd", "Zn", "Te", "Zn", "Te", "Zn", "Te", "Te", "Cd", "Te", "Cd", "Te", "Cd", "Te", "Zn", "Zn", "Zn", "Te", "Te", "Te", "Cd", "Te", "Te", "Cd", "Cd", "Zn", "Pt", "Pt", "Pt", "Si", "Pt", "Pt", "Pt", "Si", "Si", "Si", "Si", "Si", "Si", "Si", "Si", "Si", "Si", "Si", "Pt", "Pt", "Pt", "Pt", "Pt", "Pt", "Pt", "Pt", "Pt", "Pt", "Pt", "Pt", "Si", "Si", "Si", "Si", "Si", "Si", "Si", "Si", "Si", "Si", "Si", "Si", "Pt", "Pt", "Pt", "Pt", "Pt", "Pt", "Pt", "Pt", "Pt", "Pt", "Pt", "Pt", "Si", "Si", "Si", "Si", "Si", "Si"], "cartesian_positions_angstrom": [[-2.231, 8.137, -19.337], [-5.24, 10.259, -19.322], [0.74, 5.99, -19.216], [-0.926, 10.088, -18.558], [-3.885, 12.109, -18.555], [2.004, 7.985, -18.479], [-6.968, 7.706, -18.526], [1.241, 3.618, -18.414], [-4.595, 7.895, -18.461], [-1.593, 5.69, -18.289], [-4.019, 5.626, -18.272], [-1.037, 3.426, -17.71], [0.109, 1.534, -16.868], [-2.138, 8.192, -16.908], [-5.205, 10.25, -16.922], [-6.108, 6.087, -16.838], [0.973, 6.027, -16.762], [-3.14, 3.849, -16.686], [-2.847, 10.453, -16.863], [0.161, 8.226, -16.663], [3.28, 6.096, -16.261], [-2.079, 6.066, -15.564], [-6.666, 8.453, -15.278], [-1.399, 2.602, -14.835], [-4.672, 5.116, -14.716], [0.091, 5.064, -14.376], [-2.309, 9.309, -14.385], [-4.892, 10.871, -14.145], [-6.787, 7.756, -12.465], [-2.176, 1.584, -12.332], [4.398, 6.368, -12.133], [-4.52, 6.383, -12.257], [0.079, 6.494, -12.191], [-2.255, 7.804, -12.086], [-6.725, 9.481, -10.181], [-4.474, 4.905, -10.053], [-4.52, 11.247, -9.98], [0.074, 4.954, -10.031], [-2.171, 3.277, -10.05], [-2.248, 9.607, -9.922], [-4.49, 6.376, -7.808], [-2.233, 7.808, -7.779], [-8.952, 6.396, -7.78], [-6.718, 7.848, -7.864], [0.033, 6.389, -7.785], [2.24, 7.884, -7.847], [-4.468, 4.912, -5.585], [-2.234, 9.564, -5.585], [-4.468, 11.288, -5.585], [2.234, 3.188, -5.585], [0.0, 4.912, -5.585], [-2.234, 3.188, -5.585], [-4.468, 6.376, -3.351], [-2.234, 7.841, -3.351], [-8.936, 6.376, -3.351], [-6.702, 7.841, -3.351], [-0.0, 6.376, -3.351], [2.234, 7.841, -3.351], [-4.468, 4.912, -1.117], [-2.234, 9.564, -1.117], [-4.468, 11.288, -1.117], [2.234, 3.188, -1.117], [0.0, 4.912, -1.117], [-2.234, 3.188, -1.117], [-4.468, 6.376, 1.117], [-2.234, 7.841, 1.117], [-8.936, 6.376, 1.117], [-6.702, 7.841, 1.117], [-0.0, 6.376, 1.117], [2.234, 7.841, 1.117], [-4.468, 4.912, 3.351], [-2.234, 9.564, 3.351], [-4.468, 11.288, 3.351], [2.234, 3.188, 3.351], [0.0, 4.912, 3.351], [-2.234, 3.188, 3.351], [-4.468, 6.376, 5.585], [-2.234, 7.841, 5.585], [-8.936, 6.376, 5.585], [-6.702, 7.841, 5.585], [-0.0, 6.376, 5.585], [2.234, 7.841, 5.585], [-4.426, 4.9, 7.818], [-2.254, 9.672, 7.709], [-4.564, 11.242, 7.785], [2.196, 3.07, 7.907], [0.079, 4.937, 7.807], [-2.146, 3.224, 7.8], [-2.208, 7.849, 9.852], [0.12, 6.547, 9.917], [-4.464, 6.413, 10.004], [4.317, 6.229, 10.062], [-6.824, 7.637, 10.128], [-2.136, 1.614, 10.138], [-4.829, 10.675, 11.975], [-2.264, 9.385, 12.169], [0.047, 5.246, 12.166], [-4.622, 5.185, 12.522], [-1.532, 2.796, 12.639], [-6.83, 8.523, 12.823], [-2.161, 6.423, 13.029], [0.954, 6.296, 14.587], [-5.968, 6.404, 14.613], [-2.961, 4.218, 14.621], [3.229, 6.66, 14.62], [-5.228, 10.74, 14.662], [-2.154, 8.449, 14.699], [0.138, 2.113, 14.703], [0.236, 8.581, 14.726], [-2.815, 10.772, 14.815], [-4.57, 8.279, 15.261], [1.356, 3.99, 15.494], [-1.684, 6.132, 15.514], [-1.31, 3.386, 16.161], [-4.304, 5.507, 16.213], [-7.195, 7.622, 16.237], [1.389, 7.159, 16.799], [-4.585, 11.48, 16.891], [-1.612, 9.302, 16.9], [-5.885, 9.501, 17.114], [-0.041, 5.28, 17.131], [-3.053, 7.405, 17.166], [-3.701, 3.097, 17.148], [-6.663, 5.249, 17.174], [-0.719, 1.023, 17.168], [-4.276, 5.444, 18.721], [-7.24, 7.605, 18.716], [-1.307, 3.347, 18.715], [-3.524, 9.752, 18.758], [2.419, 5.495, 18.713], [-0.579, 7.638, 18.743], [-4.869, 7.799, 18.924], [1.082, 3.553, 18.864], [-1.903, 5.679, 18.9], [-6.715, 5.248, 19.65], [-0.744, 0.99, 19.63], [-3.731, 3.116, 19.628], [-1.902, 8.883, 20.386], [-4.888, 11.001, 20.367], [1.085, 6.742, 20.365], [-3.713, 6.279, 21.041], [-6.688, 8.411, 21.05], [-0.742, 4.155, 21.021], [-5.101, 4.394, 21.27], [-8.078, 6.522, 21.274], [-2.109, 2.255, 21.255], [-4.296, 8.578, 21.266], [1.625, 4.346, 21.229], [-1.309, 6.496, 21.232], [-1.876, 8.854, 22.849], [-4.908, 10.91, 22.779], [1.116, 6.717, 22.824], [-5.676, 6.733, 22.899], [0.298, 2.442, 22.918], [-2.671, 4.619, 22.812], [-2.574, 11.164, 23.168], [3.489, 6.829, 23.267], [0.506, 9.025, 23.124], [-4.36, 8.647, 23.768], [1.655, 4.367, 23.704], [-1.326, 6.472, 23.672]]}, "structure_relaxed_in_r2scan": {"lattice_angstrom": [[4.468, 6.376, 0.0], [-8.936, 6.376, 0.0], [1.254, -4.376, 43.774]], "species": ["Si", "Si", "Si", "Pt", "Pt", "Pt", "Si", "Pt", "Pt", "Pt", "Si", "Si", "Pt", "Pt", "Pt", "Pt", "Pt", "Pt", "Si", "Si", "Si", "Zn", "Cd", "Cd", "Te", "Te", "Cd", "Te", "Te", "Te", "Zn", "Zn", "Zn", "Te", "Cd", "Te", "Te", "Te", "Cd", "Cd", "Zn", "Te", "Zn", "Te", "Zn", "Te", "Te", "Cd", "Te", "Cd", "Te", "Cd", "Zn", "Te", "Zn", "Te", "Zn", "Te", "Te", "Cd", "Te", "Cd", "Te", "Cd", "Zn", "Te", "Zn", "Te", "Zn", "Te", "Te", "Cd", "Te", "Cd", "Te", "Cd", "Zn", "Te", "Zn", "Te", "Zn", "Te", "Te", "Cd", "Te", "Cd", "Te", "Cd", "Te", "Zn", "Zn", "Zn", "Te", "Te", "Te", "Cd", "Te", "Te", "Cd", "Cd", "Zn", "Pt", "Pt", "Pt", "Si", "Pt", "Pt", "Pt", "Si", "Si", "Si", "Si", "Si", "Si", "Si", "Si", "Si", "Si", "Si", "Pt", "Pt", "Pt", "Pt", "Pt", "Pt", "Pt", "Pt", "Pt", "Pt", "Pt", "Pt", "Si", "Si", "Si", "Si", "Si", "Si", "Si", "Si", "Si", "Si", "Si", "Si", "Pt", "Pt", "Pt", "Pt", "Pt", "Pt", "Pt", "Pt", "Pt", "Pt", "Pt", "Pt", "Si", "Si", "Si", "Si", "Si", "Si"], "cartesian_positions_angstrom": [[-2.281, 8.174, -19.299], [-5.279, 10.286, -19.266], [0.689, 6.039, -19.197], [-0.939, 10.114, -18.587], [-3.894, 12.129, -18.543], [1.983, 8.009, -18.494], [-6.99, 7.713, -18.5], [1.266, 3.626, -18.418], [-4.627, 7.901, -18.434], [-1.628, 5.701, -18.31], [-4.041, 5.632, -18.22], [-1.04, 3.455, -17.777], [0.122, 1.605, -16.866], [-2.121, 8.232, -16.902], [-5.224, 10.336, -16.837], [-6.108, 6.056, -16.843], [0.939, 6.06, -16.769], [-3.145, 3.836, -16.704], [-2.872, 10.462, -16.818], [0.153, 8.244, -16.583], [3.226, 6.214, -16.387], [-2.04, 6.083, -15.622], [-6.629, 8.432, -15.292], [-1.391, 2.591, -14.842], [-4.634, 5.155, -14.766], [0.067, 5.074, -14.373], [-2.236, 9.236, -14.36], [-4.775, 10.71, -14.094], [-6.786, 7.712, -12.461], [-2.175, 1.583, -12.331], [4.378, 6.316, -12.241], [-4.498, 6.393, -12.254], [0.097, 6.48, -12.182], [-2.222, 7.773, -12.032], [-6.704, 9.441, -10.201], [-4.464, 4.898, -10.048], [-4.528, 11.248, -10.01], [0.098, 4.923, -10.026], [-2.164, 3.268, -10.067], [-2.258, 9.621, -9.924], [-4.478, 6.378, -7.818], [-2.223, 7.812, -7.775], [-8.952, 6.382, -7.807], [-6.711, 7.839, -7.855], [0.04, 6.382, -7.803], [2.246, 7.882, -7.845], [-4.468, 4.912, -5.585], [-2.234, 9.564, -5.585], [-4.468, 11.288, -5.585], [2.234, 3.188, -5.585], [0.0, 4.912, -5.585], [-2.234, 3.188, -5.585], [-4.468, 6.376, -3.351], [-2.234, 7.841, -3.351], [-8.936, 6.376, -3.351], [-6.702, 7.841, -3.351], [0.0, 6.376, -3.351], [2.234, 7.841, -3.351], [-4.468, 4.912, -1.117], [-2.234, 9.564, -1.117], [-4.468, 11.288, -1.117], [2.234, 3.188, -1.117], [0.0, 4.912, -1.117], [-2.234, 3.188, -1.117], [-4.468, 6.376, 1.117], [-2.234, 7.841, 1.117], [-8.936, 6.376, 1.117], [-6.702, 7.841, 1.117], [0.0, 6.376, 1.117], [2.234, 7.841, 1.117], [-4.468, 4.912, 3.351], [-2.234, 9.564, 3.351], [-4.468, 11.288, 3.351], [2.234, 3.188, 3.351], [0.0, 4.912, 3.351], [-2.234, 3.188, 3.351], [-4.468, 6.376, 5.585], [-2.234, 7.841, 5.585], [-8.936, 6.376, 5.585], [-6.702, 7.841, 5.585], [0.0, 6.376, 5.585], [2.234, 7.841, 5.585], [-4.432, 4.889, 7.816], [-2.281, 9.693, 7.703], [-4.579, 11.255, 7.797], [2.202, 3.045, 7.938], [0.086, 4.925, 7.805], [-2.145, 3.21, 7.819], [-2.204, 7.835, 9.8], [0.128, 6.541, 9.92], [-4.466, 6.446, 9.976], [4.282, 6.19, 10.131], [-6.84, 7.595, 10.137], [-2.147, 1.623, 10.159], [-4.86, 10.566, 11.909], [-2.315, 9.276, 12.172], [-0.026, 5.274, 12.181], [-4.66, 5.142, 12.58], [-1.523, 2.793, 12.693], [-6.873, 8.438, 12.871], [-2.233, 6.391, 13.073], [0.957, 6.269, 14.579], [-5.963, 6.321, 14.654], [-3.024, 4.182, 14.673], [3.233, 6.602, 14.51], [-5.222, 10.696, 14.652], [-2.164, 8.405, 14.706], [0.112, 2.065, 14.732], [0.229, 8.529, 14.679], [-2.822, 10.722, 14.82], [-4.603, 8.259, 15.176], [1.35, 3.958, 15.425], [-1.758, 6.115, 15.53], [-1.294, 3.363, 16.172], [-4.304, 5.52, 16.244], [-7.204, 7.614, 16.25], [1.403, 7.127, 16.794], [-4.609, 11.472, 16.862], [-1.601, 9.281, 16.907], [-5.916, 9.492, 17.096], [-0.076, 5.297, 17.09], [-3.122, 7.465, 17.155], [-3.681, 3.046, 17.148], [-6.663, 5.223, 17.165], [-0.716, 1.007, 17.182], [-4.229, 5.43, 18.709], [-7.216, 7.603, 18.709], [-1.252, 3.35, 18.702], [-3.579, 9.792, 18.756], [2.39, 5.519, 18.702], [-0.62, 7.658, 18.741], [-4.854, 7.799, 18.93], [1.115, 3.562, 18.863], [-1.872, 5.678, 18.883], [-6.75, 5.285, 19.629], [-0.759, 1.019, 19.619], [-3.766, 3.152, 19.614], [-1.916, 8.913, 20.367], [-4.895, 11.039, 20.361], [1.085, 6.767, 20.333], [-3.67, 6.278, 21.038], [-6.655, 8.418, 21.069], [-0.698, 4.158, 21.039], [-5.154, 4.475, 21.241], [-8.103, 6.583, 21.255], [-2.144, 2.326, 21.202], [-4.245, 8.559, 21.272], [1.693, 4.338, 21.228], [-1.259, 6.478, 21.228], [-1.808, 8.869, 22.807], [-4.838, 10.949, 22.769], [1.178, 6.745, 22.761], [-5.711, 6.812, 22.909], [0.248, 2.512, 22.891], [-2.73, 4.682, 22.817], [-2.513, 11.181, 23.146], [3.518, 6.865, 23.232], [0.55, 9.036, 23.125], [-4.326, 8.684, 23.751], [1.655, 4.407, 23.675], [-1.319, 6.506, 23.653]]}}], "notes_on_the_results": {"notes": ["the search could add or remove atoms at the chemical potentials given, as if from a reservoir, and the interface energy includes what that gained; had the two crystals been their only source, with pure elements left over or the alloy's proportions shifted, the same cells would give 1.06 J/m², or less if those elements reacted in turn"]}, "run_times": ["structure search with the learned potential PET-MAD, 3 runs (146 to 161 atoms): 545 to 991 s each on 16 vCPUs (AMD EPYC, Intel Xeon).", "r²SCAN relaxation of a contact's cell in our DFT code, 3 runs (146 to 161 atoms): 112 to 166 s each on 32 vCPUs (AMD EPYC).", "r²SCAN single point of a contact's cell in our DFT code, 3 runs (146 to 161 atoms): 71 to 118 s each on 32 vCPUs (AMD EPYC, Intel Xeon).", "r²SCAN single point of the bulk semiconductor in our DFT code (4 atoms): 4 s on 16 vCPUs (AMD EPYC).", "r²SCAN single points of the bulk references in our DFT code, 4 runs (2 to 4 atoms): 5 to 9 s each on 8 vCPUs (AMD EPYC, Intel Xeon).", "r²SCAN single points of the bulk references in our DFT code, 3 runs (1 to 8 atoms): 3 to 7 s each on 16 vCPUs (AMD EPYC, Intel Xeon)."]}